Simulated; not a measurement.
{"property": "XPS core-level shifts at a defect", "host": "silicon", "formula": "Si", "space_group": "Fd-3m", "defect": "Zn on a site of Si next to an interstitial Na", "symbol": "Zn_Si–Na_i(-1)", "charge": -1, "series": ["Core-level shifts of Zn in silicon", "Core-level shifts of Na in silicon", "Core-level shifts of the host's atoms around a guest on a site of Si next to an interstitial Na in silicon"], "method": "Every value is calculated by DFT, and not measured, in the plane-wave PAW program VASP 6.6.1. The cell has 216 sites, on a lattice from r²SCAN in our DFT code, with one mean-value k-point, a cutoff of 320 eV, a finer grid for the density than usual and the PAW files Na_pv, Si_GW and Zn. The start is the lowest state of this charge in an earlier search of many sites, shapes and spins, in r²SCAN and HSE06. Its relaxation is in the meta-GGA r²SCAN, as a closed shell. That state's bonds, charges and core levels are used to choose at most three atoms, within 5.5 Å of the defect. On that structure, r²SCAN, the screened hybrid HSE06 and the GGA PBEsol give each one's binding energy as the difference of two total energies (ΔSCF), without and with a whole core hole. Its electron leaves the cell, the valence electrons relax, and the atoms and the other core electrons are held. The hole has no spin, and there is no spin–orbit coupling. Such an energy holds a constant of the PAW file, so only its shift is given, from a reference in the same supercell. Our own code aligns each cell with the perfect one by its far atoms' core levels, and takes out the potential of a charged defect's images, as Kumagai and Oba's point charges (Phys. Rev. B 89, 195205) in the crystal's calculated static permittivity. The warm-ups start from neutral atoms' density, which in a charged cell draws a harmless warning from VASP's mixer (BRMIX).", "definitions": "A positive shift is to a higher binding energy. It's that between two peaks of one sample, with one Fermi level, in the limit of few defects. A defect that moves the Fermi level also moves all the peaks together, which isn't counted. A charged defect's own potential is counted, with no screening by free carriers or by a nearby defect of the other sign. The initial-state part is from the Kohn–Sham core level in the ground state, and the screening part is the rest, which is negative where the electrons screen the hole better than at the reference. The final state is the one that an SCF with a closed shell reached, and there are no satellites, widths or intensities. Few atoms lie beside a dilute defect, so a shift doesn't show that its peak could be seen. A small v is a vacancy.", "lab_check": "This method missed its lab check, whose mark was a mean miss of 25%. On 36 shifts of a host's atom with one or two known bonds changed, r²SCAN's mean miss was 0.63 eV, or 56% of the measured shifts' mean size (59% in HSE06 and 52% in PBEsol). Of the 34 that were measured at 0.3 eV or more, it gave 33 the right sign and 1 almost no shift, but it gave the smaller shift of Si–H in silicon the wrong sign. All are lines of O, C, Si, Ge or As, so no metal's line was checked, and none was measured at a lone defect in a bulk crystal. They are of the same bond at a surface, at an interface or in a film, where its strain, screening and charge differ. Our shift was too large in 13 of the 14 where our defect was charged (mostly O–H), and too small in 15 of the 22 where it was neutral. On 6 shifts between two forms of a guest, mostly in heavily doped or implanted samples, r²SCAN's mean miss was 2.55 eV (89%), with every sign right. Most of that miss is from two shifts in SiO₂ between forms of opposite charge, which it made about 2.5 times too large.", "known_error": "In our tests in r²SCAN, a cell about twice as large moved 35 shifts at 16 charged defects by a mean 0.02 eV (1.5% of their mean size) and at most 0.08, and 12 shifts at 6 neutral ones by a mean 0.04 eV (6%) and at most 0.15, at a deep defect in silicon. A cutoff of 600 eV with harder PAW files for the light elements moved 20 shifts by a mean 0.01 eV (0.7%). Like atoms' core levels in the perfect cells differ by up to 0.04 eV, and mostly by under 0.01, so a shift of under 0.1 eV means little. Searching 61 defects again, with three times the random moves, found a lower state at 7 of their 183 stable charges (4%).", "notes": ["With one k-point, atoms that should be alike beside a deep defect in silicon can differ in their places and shifts, and the most shifted of them is the one given. ", "In our tests on a few gas molecules, the frozen core of this PAW file for Si made Si 2p shifts about 10% larger than all-electron ΔSCF's in PySCF with bonds to F or Cl, and about 20% with bonds to O."], "lines": [{"line": "Zn 2p", "atom": "Zn1", "which": "the defect's own Zn", "neighbours_in_r²SCAN": "4 Si at 2.28 to 2.45 Å and 1 Na at 2.46 Å", "against": "the line of Zn_Si(-2) in the same crystal", "shift_eV": {"r²SCAN": 0.49, "HSE06": 0.53, "PBEsol": 0.45}, "agreement_between_methods": "The three methods agree on the sign. They span 0.08 eV, or 16% of their mean size.", "parts_in_r²SCAN_eV": {"initial_state": 0.34, "screening": 0.15}, "alignment_and_images_included_in_r²SCAN_eV": 0.24, "reference_sites_in_r²SCAN": [{"neighbours": "4 Si at 2.34 Å"}]}, {"line": "Na 1s", "atom": "Na2", "which": "the defect's own Na", "neighbours_in_r²SCAN": "1 Zn at 2.46 Å and 9 Si at 2.54 to 2.81 Å", "against": "the line of Na_i(+1) in the same crystal", "shift_eV": {"r²SCAN": -1.09, "HSE06": -1.11, "PBEsol": -1.02}, "agreement_between_methods": "The three methods agree on the sign. They span 0.09 eV, or 8% of their mean size.", "parts_in_r²SCAN_eV": {"initial_state": -1.08, "screening": -0.01}, "alignment_and_images_included_in_r²SCAN_eV": -0.45, "reference_sites_in_r²SCAN": [{"neighbours": "10 Si at 2.50 to 2.78 Å"}]}, {"line": "Si 2p", "atom": "Si5", "which": "the Si whose bonds the defect changes most, or one of several such, which is on or near a site of its own, 2.4 Å from the nearest part of the defect", "neighbours_in_r²SCAN": "3 Si at 2.33 to 2.41 Å, 1 Zn at 2.45 Å and 1 Na at 2.72 Å", "against": "the line of Si in the perfect crystal", "shift_eV": {"r²SCAN": -0.91, "HSE06": -0.92, "PBEsol": -0.81}, "agreement_between_methods": "The three methods agree on the sign. They span 0.11 eV, or 12% of their mean size.", "parts_in_r²SCAN_eV": {"initial_state": -0.87, "screening": -0.04}, "alignment_and_images_included_in_r²SCAN_eV": -0.21, "reference_sites_in_r²SCAN": [{"neighbours": "4 Si at 2.36 Å"}]}], "structure_in_r²SCAN": {"shape": "One Zn lies on a 4-fold site of Si, with 4 Si at 2.28 to 2.45 Å and 1 Na at 2.46 Å. One Na lies between the sites, with 1 Zn at 2.46 Å and 9 Si at 2.54 to 2.81 Å. Those two atoms are 2.46 Å apart.", "largest_force_eV_per_Å": 0.02, "triplet_above_the_closed_shell_at_this_structure_and_k_point_eV": 0.93, "nearest_and_most_shifted_atoms": {"columns": "atom, x, y and z (Å from the defect's middle), and initial-state shift (eV; Na 1s, Si 2p and Zn 2p) from its own site in the perfect crystal, or for one of the defect's own atoms from its reference", "rows": ["Zn1 -0.709 0.712 -0.712 +0.34", "Na2 0.709 -0.712 0.712 -1.08", "Si3 -2.037 2.026 -2.028 -1.03", "Si4 0.755 2.006 0.761 -0.87", "Si5 0.753 -0.762 -2.007 -0.87", "Si6 -2.010 -0.759 0.757 -0.85", "Si7 2.197 0.709 2.199 -0.12", "Si8 2.196 -2.200 -0.712 -0.12", "Si9 -0.715 -2.201 2.199 -0.13", "Si10 3.512 -0.762 0.760 -0.08", "Si11 0.756 -0.763 3.516 -0.08", "Si12 0.756 -3.517 0.760 -0.08", "Si13 -0.631 3.341 -3.343 -0.41", "Si14 -3.350 3.344 -0.627 -0.41", "Si15 -3.350 0.625 -3.346 -0.41", "Si16 2.128 3.334 -0.577 -0.38", "Si17 2.127 0.575 -3.336 -0.38"]}, "references": {"Na_i(+1)": "One Na lies between the sites, with 10 Si at 2.50 to 2.78 Å.", "Zn_Si(-2)": "One Zn lies on a 4-fold site of Si, with 4 Si at 2.34 Å."}, "primitive_cell_Å": ["0.0000 2.7221 -2.7221", "-2.7221 -2.7221 0.0000", "0.0000 2.7221 2.7221"], "supercell_matrix": [[-3, -6, -3], [-3, 0, 3], [-3, 0, -3]], "nearest_image_Å": 16.3}, "run_times": ["r²SCAN relaxation in VASP, with core levels and a triplet's single point, 3 runs (216 to 217 atoms): 521 to 1,458 s each on 16 vCPUs (AMD EPYC).", "r²SCAN relaxation of the perfect cell in VASP, with core levels (216 atoms): 389 s on 16 vCPUs (AMD EPYC).", "r²SCAN single point in VASP, and its Bader charges in critic2 (216 atoms): 1,097 s on 16 vCPUs (AMD EPYC).", "r²SCAN single points without a core hole and with each, in VASP, from a semilocal warm-up, 4 runs (216 to 217 atoms): 454 to 2,536 s each on 16 vCPUs (AMD EPYC).", "HSE06 single point without a core hole, in VASP, from a semilocal warm-up, 4 runs (216 to 217 atoms): 643 to 1,718 s each on 16 vCPUs (AMD EPYC, Intel Xeon).", "HSE06 single point with a core hole, in VASP, from a semilocal warm-up, 6 runs (216 to 217 atoms): 831 to 1,526 s each on 16 vCPUs (AMD EPYC, Intel Xeon).", "PBEsol single points without a core hole and with each, in VASP, from a semilocal warm-up, 4 runs (216 to 217 atoms): 262 to 1,198 s each on 16 vCPUs (AMD EPYC, Intel Xeon).", "PBEsol single point without a core hole, in VASP, from a semilocal warm-up (216 atoms): 176 s on 16 vCPUs (AMD EPYC)."]}